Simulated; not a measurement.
{"formula": "MgMnRh2C", "space_group": "P4/mmm", "property": "optical response and colour of a metal", "method": {"name": "r²SCAN", "program": "dft", "known_error": "In our tests on 21 metals, its reflectance near 633 nm missed the measured one by 4 percentage points in the median, but by 19 to 28 in copper, TiN and AuAl₂, and in an earlier test by 38 in VN."}, "notes": ["The spectrum is that of independent particles, without local fields or spin–orbit coupling. The free electrons' damping isn't calculated, but taken as 0.1 eV. The transitions between bands are smeared by 0.1 eV, and their lifetimes, which would smooth peaks and dips, are left out.", "A reflectance is a flat surface's at normal incidence, and the colour is that of its mirror reflection in daylight. They and ε are means over polarisations. The film is free-standing and has that mean ε, and the sunlight is AM1.5G. The sphere is far smaller than the wavelength, and a value for a range is a mean over photon energy.", "These are the figures of the magnetic order that is given, and can change much with that order. The plasma energy and colour can be far off if the moments are false.", "The lowest plasmon is taken as the first energy at which ε₁ rises through zero with an ε₂ under 2, or under 5 if that zero is sharp. The strongest peak of energy loss can lie far higher. Over 8 eV ε₁ often grazes zero, so the plasmon can be many eV wide, and another zero could have counted. Its energy hasn't been tested against measurement.", "The remaining notes are on the crystal's structure and ground state.", "r²SCAN can give a metal moments that are too large, or that the real one lacks, and can choose the wrong order."], "values": {"unscreened_plasma_energy_of_free_electrons_eV": 3.57, "least_unscreened_plasma_energy_over_polarisations_eV": 2.25, "polarisation_of_plasmon_and_onset": "along c", "lowest_plasmon_eV": 10.45, "interband_onset_eV": null, "reflectance_percent": {"450 nm": 52, "550 nm": 51, "633 nm": 51, "650 nm": 51}, "permittivity_at_633_nm": {"ε1": 6.7, "ε2": 20}, "interband_ε2": {"0.5 eV": 23, "0.75 eV": 24, "1 eV": 24, "1.25 eV": 22, "1.5 eV": 20, "2 eV": 21, "3 eV": 14, "5 eV": 5.8}, "colour_CIELAB": {"L*": 77, "a*": 1, "b*": 0, "C*": 1}, "sunlight_absorbed_by_an_opaque_piece_percent": 46, "daylight_through_a_10_nm_film_percent": 22, "width_of_hyperbolic_range_eV": 0.0, "absorption_of_a_small_sphere_in_water_um2_per_um3": {"400 to 700 nm": 14, "700 to 1350 nm": 5.2}, "mean_interband_ε2_from_800_to_2500_nm": 23}, "structure": {"cell": {"a": 4.063, "c": 3.951}, "sites": [["Mg", "1a", 0, 0, 0], ["Mn", "1c", 0.5, 0.5, 0], ["Rh", "2e", 0, 0.5, 0.5], ["C", "1d", 0.5, 0.5, 0.5]], "relaxed_in": "r²SCAN", "starting_structure": "a calculated one from the Alexandria database"}, "ground_state": {"method": "r²SCAN", "program": "dft", "energy_above_hull_meV_per_atom": 80, "magnetic_order": "antiferromagnetic"}, "notes_on_the_results": {"notes": ["The free electrons' plasma energy is 3.57 eV (2.3 across c and 5.3 along c). The plasmon is given for light polarised along c, where the crystal conducts best. That polarisation's ε₁ first rises through zero at 2.35 eV, but with an ε₂ of 11 that is too damped to count as a plasmon. The lowest zero that is sharp, or has little loss, is the plasmon at 10.45 eV.", "For light polarised along c, the ε₂ of the transitions between bands is already over 1 at 0.3 eV, the lowest energy that is looked at, so no onset is given. A clear window, in which it stays under 1 just above the plasmon, is looked for only where the plasmon lies under 5 eV.", "At 633 nm, by axis, ε is 11 + 23i across c and −2.0 + 16i along c.", "The absorption of a small sphere of it in water has no strong, clear peak between 0.5 and 5 eV, but rises to 71 μm² per μm³ by 5 eV. The sphere's plasmon needs ε₁ near −3.5 and a small ε₂.", "From 0.45 eV to 2.34 eV, ε₁ is negative for one polarisation and positive for another, and that is the widest of several such stretches. But to count as hyperbolic it has to be larger in size than ε₂ in both, and no such range is 0.05 eV wide. Within that stretch it comes nearest at 0.80 eV, where ε is 18 + 24i across c and −24 + 32i along c."]}, "run_times": {"this_property": ["r²SCAN single point with independent-particle optics (10 atoms, 648 k-points, 324-point k-mesh for the optics, 138 bands, k·p interpolation between the k-points, spin-polarised): 1.9 min on 4 vCPUs (Intel Xeon)."]}}